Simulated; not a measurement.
{"formula": "Sr3NiTc2O9", "space_group": "P-3m1", "property": "Bader charges", "method": {"name": "r²SCAN+U (U = 2.4 eV on Ni), with Bader's analysis of the density", "program": "our DFT code", "known_error": "In our tests on over 100 crystals, our DFT code's and VASP's mean charges of an element differed by 0.01 e in the median, and by about 0.3 e at most, in perchlorates, where our DFT code's match a calculation with all the electrons."}, "notes": ["Sites are numbered by element in the order of the structure's list, and are given only where an element's atoms differ by 0.05 e or more.", "A range is over the atoms of one site, which the magnetic order or its distortion makes unlike.", "A Bader charge is not an oxidation state: in a salt it's usually smaller, and in an alloy it also counts how the atoms share the space.", "Our own script averages the atoms' charges, and gives any maximum of the density on a bond between two like atoms of a non-metal or metalloid to those atoms.", "Electrons between the atoms, as in an electride, count as an atom's unless the density has a maximum there.", "The remaining notes are on the crystal's structure and ground state.", "r²SCAN+U can choose the wrong magnetic order, or give one to a crystal that really has none."], "caution": "The crystal's structure or ground state is in some doubt; see the notes after the results.", "structure": {"cell": {"a": 5.562, "c": 6.836}, "sites": [["Sr", "1a", 0, 0, 0], ["Sr", "2d", "1/3", "2/3", 0.3453], ["Ni", "1b", 0, 0, 0.5], ["Tc", "2d", "1/3", "2/3", 0.8315], ["O", "3e", 0.5, 0, 0], ["O", "6i", 0.1706, 0.8294, 0.6735]], "relaxed_in": "r²SCAN+U (U = 2.4 eV on Ni)", "starting_structure": "a calculated one from the Alexandria database"}, "values": {"mean_charges_e": {"Sr": 1.65, "Ni": 1.4, "Tc": 2.31, "O": -1.22}, "charges_of_unlike_sites_e": {"O1": {"from": -1.24, "to": -1.17}, "O2": {"from": -1.24, "to": -1.18}}, "mean_basin_volumes_Å3": {"Sr": 15.8, "Ni": 8.1, "Tc": 9.3, "O": 12.1}}, "ground_state": {"method": "r²SCAN+U", "program": "our DFT code", "energy_above_hull_meV_per_atom": 0, "magnetic_order": "antiferromagnetic", "kind_of_order_is_decided_in_this_method": false}, "notes_on_the_results": {"notes": ["The remaining notes are on the crystal's structure and ground state.", "The magnetic order is undecided, since the states that were compared may fill their orbitals differently.", "In its magnetic order, a distortion strains the crystal by up to 1.8% and shifts atoms by up to 0.03 Å, which is averaged out in the structure that is given.", "The crystal comes out as a metal with its U, which suits insulators: a U favours moments, and an order of charges or orbitals that would open a gap can be missed."]}, "run_times": {"this_property": ["Our DFT code, r²SCAN+U single point with Bader charges (30 atoms, 400 k-points, spin-polarised): 4.9 min on 16 vCPUs (Intel Xeon)."]}}